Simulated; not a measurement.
{"formula": "SnIrTe4", "space_group": "C2/m", "property": "Bader charges", "method": {"name": "r²SCAN+rVV10, with Bader's analysis of the density", "program": "our DFT code", "known_error": "In our tests on over 100 crystals, our DFT code's and VASP's mean charges of an element differed by 0.01 e in the median, and by about 0.3 e at most, in perchlorates, where our DFT code's match a calculation with all the electrons."}, "notes": ["Sites are numbered by element in the order of the structure's list, and are given only where an element's atoms differ by 0.05 e or more.", "A Bader charge is not an oxidation state: in a salt it's usually smaller, and in an alloy it also counts how the atoms share the space.", "Our own script averages the atoms' charges, and gives any maximum of the density on a bond between two like atoms of a non-metal or metalloid to those atoms.", "Electrons between the atoms, as in an electride, count as an atom's unless the density has a maximum there.", "The values leave out spin–orbit coupling."], "values": {"mean_charges_e": {"Sn": 0.73, "Ir": -0.33, "Te": -0.1}, "charges_of_unlike_sites_e": {"Te1": -0.04, "Te2": -0.16}, "mean_basin_volumes_Å3": {"Sn": 21.8, "Ir": 20.6, "Te": 31.1}}, "structure": {"cell": {"a": 13.19, "b": 4.08, "c": 7.212, "beta": 120.82}, "sites": [["Sn", "2a", 0, 0, 0], ["Ir", "2d", 0, 0.5, 0.5], ["Te", "4i", 0.1245, 0, 0.7613], ["Te", "4i", 0.3623, 0, 0.6698]], "relaxed_in": "r²SCAN+rVV10", "starting_structure": "a calculated one from the Alexandria database"}, "ground_state": {"method": "r²SCAN+rVV10", "program": "our DFT code", "energy_above_hull_meV_per_atom": 32, "magnetic_order": "none"}, "run_times": {"this_property": ["Our DFT code, r²SCAN+rVV10 single point with Bader charges (6 atoms, 540 k-points): 12 s on 16 vCPUs (AMD EPYC)."]}}